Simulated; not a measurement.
{"formula": "C13H14N6O3", "space_group": "P-1", "property": "relaxed structure and formation energy", "method": {"name": "r²SCAN+rVV10", "program": "dft", "known_error": "On molecular and organic crystals with hydrogen in our tests, none with a Hubbard U, it put 14 formation energies 0.1 eV per atom below their measured enthalpies, and made volumes 5% too small, on average. Its competing phases and elements may have used any of our builds. Put on one zero, their energies agreed within 0.13 meV per atom in nine of ten, but about one magnetic run in fifty ended in another state."}, "notes": ["The hull is built from a list of measured and predicted phases of these elements, in the same method. Most of those were relaxed by a learned potential and then loosely by DFT, which in a few left the potential's cell as it was.", "The formation energy leaves out zero-point energy, which matters with so much hydrogen.", "The cohesive energy is relative to free atoms, and not to free molecules.", "An organic compound can lie far above the hull and still keep, since its bonds change only over high barriers.", "The groups are judged by their atoms' distances, and leave out bonds to metals.", "A label such as C1 counts that element's sites, in the structure's order.", "The formation energy is relative to graphite, H₂ molecules, O₂ molecules and N₂ molecules.", "Our list of phases has no other structure of this formula, so none was compared.", "In a crystal of molecules, the gap in r²SCAN+rVV10 was typically 35 to 45% narrower than by G₀W₀ in our tests."], "values": {"formation_energy_eV_per_atom": -0.063, "energy_above_hull_meV_per_atom": 344, "cohesive_energy_eV_per_atom": 4.79, "band_gap_eV": 3.24, "gap_is_direct": false, "least_direct_gap_eV": 3.27, "density_g_per_cm3": 1.4, "volume_Å3_per_atom": 9.96, "magnetic_order": "none", "covalent_groups_of_non_metals_per_formula_unit": {"C13H14N6O3": 1}, "dimensions_of_bonding": 0, "is_polar": false, "nearest_neighbours_Å": {"C–H": 1.08, "N–N": 1.13, "C–O": 1.21, "C–C": 1.38, "C–N": 1.45}, "neighbours": {"C1": "2 O at 1.21 and 1.32 Å (129° apart) and 1 C at 1.55 Å", "C2": "2 N at 1.45 and 1.48 Å and 2 C at 1.55 and 1.56 Å", "C3, C4, C7, C8 and C9": "1 H at 1.08 Å and 2 C at 1.38 to 1.40 Å (C–C–C 120°)", "C5": "1 O at 1.21 Å and 2 C at 1.47 and 1.56 Å", "C6": "3 C (2 at 1.40 and 1 at 1.47 Å)", "C10, C12 and C13": "3 H at 1.09 Å and 1 C at 1.51 to 1.52 Å", "C11": "1 O at 1.50 Å and 3 C (2 at 1.51 and 1 at 1.52 Å)", "H1, H2, H3, H4, H5, H6, H7, H8, H9, H10, H11, H12, H13 and H14": "1 C at 1.08 to 1.09 Å", "O1 and O3": "1 C at 1.21 Å", "O2": "2 C at 1.32 and 1.50 Å (123° apart)", "N1 and N6": "1 N at 1.13 Å", "N2 and N5": "2 N at 1.13 to 1.23 Å (171 to 173° apart)", "N3 and N4": "1 N at 1.23 Å and 1 C at 1.45 to 1.48 Å (N–N–C 115 to 116°)"}, "lowest_mixture_of_other_formulas": [{"formula": "NH4CH2O2N", "space_group": "Ibam", "share_of_atoms": 0.458, "formation_energy_eV_per_atom": -0.731, "structure_is_from": "the Materials Project"}, {"formula": "C", "share_of_atoms": 0.292}, {"formula": "C3H6N6", "space_group": "P2_1/c", "share_of_atoms": 0.139, "formation_energy_eV_per_atom": -0.23}, {"formula": "NH3", "space_group": "P2_13", "share_of_atoms": 0.111, "formation_energy_eV_per_atom": -0.365, "structure_is_from": "the Materials Project"}], "energy_above_that_mixture_meV_per_atom": 344}, "structure": {"cell": {"a": 8.251, "b": 9.223, "c": 10.498, "alpha": 104.24, "beta": 91.92, "gamma": 110.88}, "sites": [["C", "2i", 0.0038, 0.2417, 0.4032], ["C", "2i", 0.1765, 0.217, 0.3734], ["C", "2i", 0.2001, 0.4918, 0.264], ["C", "2i", 0.2119, 0.6213, 0.2154], ["C", "2i", 0.2103, 0.2144, 0.2273], ["C", "2i", 0.2228, 0.357, 0.1828], ["C", "2i", 0.2457, 0.6182, 0.0861], ["C", "2i", 0.2577, 0.3551, 0.0528], ["C", "2i", 0.2692, 0.485, 0.0048], ["C", "2i", 0.2812, 0.6831, 0.7223], ["C", "2i", 0.2961, 0.8485, 0.7127], ["C", "2i", 0.3815, 0.9786, 0.8413], ["C", "2i", 0.3863, 0.8946, 0.5972], ["H", "2i", 0.1749, 0.499, 0.3655], ["H", "2i", 0.1948, 0.7247, 0.2794], ["H", "2i", 0.2091, 0.6534, 0.8037], ["H", "2i", 0.2143, 0.5895, 0.6309], ["H", "2i", 0.2533, 0.7199, 0.0489], ["H", "2i", 0.2739, 0.2499, 0.9906], ["H", "2i", 0.2953, 0.4813, 0.904], ["H", "2i", 0.305, 0.955, 0.9219], ["H", "2i", 0.3368, 0.7978, 0.5053], ["H", "2i", 0.3706, 1.0024, 0.583], ["H", "2i", 0.3937, 0.0967, 0.8303], ["H", "2i", 0.4125, 0.6841, 0.7418], ["H", "2i", 0.5121, 0.9812, 0.8662], ["H", "2i", 0.526, 0.9227, 0.621], ["O", "2i", 0.0132, 0.6765, 0.4931], ["O", "2i", 0.1141, 0.8477, 0.7012], ["O", "2i", 0.2261, 0.0954, 0.1575], ["N", "2i", 0.0485, 0.1772, 0.7426], ["N", "2i", 0.0486, 0.9418, 0.3214], ["N", "2i", 0.1582, 0.0625, 0.4004], ["N", "2i", 0.3297, 0.3439, 0.4557], ["N", "2i", 0.352, 0.3412, 0.5719], ["N", "2i", 0.3943, 0.3538, 0.6788]], "relaxed_in": "r²SCAN+rVV10", "before_relaxation": {"source": "a measured one from the Crystallography Open Database", "space_group": "P-1", "cell": {"a": 8.362, "b": 9.58, "c": 10.598, "alpha": 103.94, "beta": 91.14, "gamma": 111.33}, "sites": [["C", "2i", 0.0103, 0.2417, 0.4002], ["C", "2i", 0.1825, 0.222, 0.3702], ["C", "2i", 0.2079, 0.4934, 0.2649], ["C", "2i", 0.2135, 0.6171, 0.2169], ["C", "2i", 0.2205, 0.2268, 0.2275], ["C", "2i", 0.2291, 0.365, 0.1843], ["C", "2i", 0.2417, 0.6135, 0.0889], ["C", "2i", 0.2577, 0.3637, 0.055], ["C", "2i", 0.2642, 0.4877, 0.0084], ["C", "2i", 0.2741, 0.687, 0.7142], ["C", "2i", 0.2855, 0.8478, 0.713], ["C", "2i", 0.3647, 0.965, 0.8429], ["C", "2i", 0.3764, 0.9027, 0.6017], ["H", "2i", 0.1894, 0.4963, 0.3535], ["H", "2i", 0.1981, 0.7042, 0.2722], ["H", "2i", 0.2062, 0.6542, 0.7836], ["H", "2i", 0.218, 0.6137, 0.6294], ["H", "2i", 0.2455, 0.6984, 0.0559], ["H", "2i", 0.2729, 0.2769, 0.9989], ["H", "2i", 0.2843, 0.4864, 0.9203], ["H", "2i", 0.2956, 0.932, 0.9117], ["H", "2i", 0.3256, 0.8224, 0.5192], ["H", "2i", 0.3629, 0.9987, 0.5967], ["H", "2i", 0.367, 0.0668, 0.8388], ["H", "2i", 0.3907, 0.6887, 0.7304], ["H", "2i", 0.4829, 0.9724, 0.8627], ["H", "2i", 0.4996, 0.9225, 0.6172], ["O", "2i", 0.0093, 0.682, 0.4982], ["O", "2i", 0.105, 0.8444, 0.7033], ["O", "2i", 0.2419, 0.1163, 0.1574], ["N", "2i", 0.0277, 0.1596, 0.7467], ["N", "2i", 0.0636, 0.9555, 0.3169], ["N", "2i", 0.1696, 0.0734, 0.3964], ["N", "2i", 0.3317, 0.3458, 0.4531], ["N", "2i", 0.3423, 0.3426, 0.5699], ["N", "2i", 0.3725, 0.3544, 0.6764]]}}, "measured": ["Measured at 150 K: a = 8.362 Å, b = 9.580 Å, c = 10.598 Å, α = 103.94°, β = 91.14° and γ = 111.33° (Erhardt et al., The Journal of organic chemistry, 2015; COD 4036505). The relaxed volume is 5.9% smaller. In the measured cell, the relaxed fractional coordinates put every atom but H within 0.21 Å of its measured place, and every H within 0.33 Å. A measured place of H is often rough, above all where it was found with X-rays, which hardly see H and put it too near the atom that it is bonded to."], "notes_on_the_results": {"notes": ["DFT reaches this structure both by itself and after a learned potential has taken the relaxation's first steps. No distortion of lower symmetry was looked for, except any that an order of spins or orbitals brings, so the crystal may be unstable against one.", "Its volume ends 6% smaller than in the measured structure from which it began. The calculation leaves out thermal and zero-point expansion.", "The strongest bonds, judged by their lengths, form separate C₁₃H₁₄O₃N₆ groups, and the shortest contact between those is H–H at 2.39 Å. Between atoms other than H it is N–N at 2.93 Å.", "No moments survive from a start with parallel spins.", "The band gap is indirect, from a point near k = (0.38, 0.24, −0.51) to the zone-boundary point k = (0, 0.5, 0). The least direct gap lies at a point near k = (0.27, 0.32, −0.32). Here k is in the reciprocal axes of the conventional cell."]}, "run_times": {"relaxation_and_ground_state": ["The learned potential PET-MAD, first guess at the structure, which DFT may not use (72 atoms): 78 s on 4 vCPUs (AMD EPYC).", "r²SCAN+rVV10 single point, 2 runs (72 atoms, 18 k-points, spin-polarised): 14 to 23 s each on 16 vCPUs.", "r²SCAN+rVV10 relaxation, 5 runs (72 atoms): from 18 s (8 k-points, 12 steps) to 40 s (18 k-points, 17 steps) on 16 vCPUs, summing to 2.4 min.", "r²SCAN+rVV10 single point with band energies, 3 runs (72 atoms, 18 k-points): from 10 s (bands at 15 k-points) to 24 s (bands at 69 k-points) on 16 vCPUs (AMD EPYC), summing to 57 s.", "Together these used 68 vCPU-minutes."]}}